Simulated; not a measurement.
{"formula": "Ca3RhN3", "space_group": "Cmcm", "property": "optical response and colour of a metal", "method": {"name": "r²SCAN", "program": "dft", "known_error": "In our tests on 21 metals, its reflectance near 633 nm missed the measured one by 4 percentage points in the median, but by 19 to 28 in copper, TiN and AuAl₂, and in an earlier test by 38 in VN."}, "notes": ["The spectrum is that of independent particles, without local fields or spin–orbit coupling. The free electrons' damping isn't calculated, but taken as 0.1 eV. The transitions between bands are smeared by 0.1 eV, and their lifetimes, which would smooth peaks and dips, are left out.", "A reflectance is a flat surface's at normal incidence, and the colour is that of its mirror reflection in daylight. They and ε are means over polarisations. The film is free-standing and has that mean ε, and the sunlight is AM1.5G. The sphere is far smaller than the wavelength, and a value for a range is a mean over photon energy.", "The lowest plasmon is taken as the first energy at which ε₁ rises through zero with an ε₂ under 2, or under 5 if that zero is sharp. The strongest peak of energy loss can lie far higher."], "structure": {"cell": {"a": 8.49, "b": 10.347, "c": 4.955}, "sites": [["Ca", "4c", 0, 0.1066, 0.25], ["Ca", "8g", 0.2153, 0.3842, 0.25], ["Rh", "4c", 0, 0.6957, 0.25], ["N", "4c", 0, 0.8798, 0.25], ["N", "8g", 0.2052, 0.6213, 0.25]], "relaxed_in": "r²SCAN", "starting_structure": "a calculated one from the Open Quantum Materials Database"}, "values": {"unscreened_plasma_energy_of_free_electrons_eV": 1.24, "least_unscreened_plasma_energy_over_polarisations_eV": 0.38, "polarisation_of_plasmon_and_onset": "along a", "lowest_plasmon_eV": 4.61, "interband_onset_eV": null, "width_of_clear_window_above_plasmon_eV": 0.0, "reflectance_percent": {"450 nm": 32, "550 nm": 26, "633 nm": 26, "650 nm": 27}, "permittivity_at_633_nm": {"ε1": 7.9, "ε2": 4.5}, "interband_ε2": {"0.5 eV": 3.8, "0.75 eV": 2.9, "1 eV": 2.1, "1.25 eV": 2.6, "1.5 eV": 2.9, "2 eV": 4.3, "3 eV": 6.3, "5 eV": 4.7}, "colour_CIELAB": {"L*": 58, "a*": 5, "b*": -7, "C*": 8}, "sunlight_absorbed_by_an_opaque_piece_percent": 73, "daylight_through_a_10_nm_film_percent": 61, "width_of_hyperbolic_range_eV": 0.14, "absorption_of_a_small_sphere_in_water_um2_per_um3": {"400 to 700 nm": 6.6, "700 to 1350 nm": 2.7}, "mean_interband_ε2_from_800_to_2500_nm": 2.8}, "ground_state": {"method": "r²SCAN", "program": "dft", "energy_above_hull_meV_per_atom": 11, "magnetic_order": "none"}, "notes_on_the_results": {"notes": ["The free electrons' plasma energy is 1.24 eV (1.6 along a, 0.4 along b and 1.4 along c). The plasmon is given for light polarised along a, where the crystal conducts best. That polarisation's ε₁ first rises through zero at 0.48 eV, but with an ε₂ of 4.4 that is too damped to count as a plasmon. With such a loss a zero counts only if its width is under a fifth of its energy, and this one's width is 0.19 eV, which depends on the assumed damping. The lowest zero that is sharp, or has little loss, is the plasmon at 4.61 eV. By axis, the lowest plasmons are: 4.61 eV (a zero at 0.48 eV is too damped) along a, none under 8 eV (a zero at 6.52 eV is too damped) along b and none under 8 eV (a zero at 0.54 eV is too damped) along c.", "Up to 8 eV, the mean ε₂ of the transitions between bands has local peaks of 4.6 at 1.9 eV, 16 at 3.4 eV and 6.1 at 5.4 eV. For light polarised along a, the ε₂ of the transitions between bands is already over 1 at 0.3 eV, the lowest energy that is looked at, so no onset is given. It is over 1 at the plasmon, so no clear window, in which it would stay under 1, opens there.", "At 633 nm, by axis, ε is 10 + 7.6i along a, 7.8 + 5.0i along b and 5.9 + 0.80i along c. Depending on the polarisation, it reflects 34% along a, 27% along b and 18% along c, a contrast of 16 points.", "Between 0.5 and 5 eV, a small sphere of it in water absorbs with its most prominent peak at 4.48 eV, where its cross-section for each volume is 55 μm² per μm³ and ε is −1.6 + 4.6i for the polarisation that absorbs most. The sphere's plasmon needs ε₁ near −3.5 and a small ε₂.", "From 0.3 eV, the lowest energy that is looked at, to 0.44 eV the crystal is hyperbolic: ε₁ is negative for one polarisation and positive for another, and in both larger in size than ε₂. The loss matters least at 0.30 eV, where ε is −17 + 11i along a, 16 + 6.0i along b and −17 + 7.7i along c. Its upper end is set by the negative ε₁, and just beyond it ε is −3.1 + 3.3i along c."]}, "run_times": {"this_property": ["r²SCAN single point with independent-particle optics (14 atoms, 288 k-points, 144-point k-mesh for the optics, 169 bands, k·p interpolation between the k-points): 86 s on 4 vCPUs (AMD EPYC)."]}}